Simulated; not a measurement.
{"formula": "Rb2LiNbS4", "space_group": "P-1", "property": "band gap under pressure", "method": {"name": "r²SCAN+rVV10, from cells of slightly less and more volume with the shape and atoms relaxed, at 0 K", "program": "dft", "known_error": "In our tests of r²SCAN on nine mostly stiff crystals without moments, the gap's dE/d ln V was on average 1.0 eV from the measured one and its dE/dP 7 meV per GPa, though a soft crystal's error per GPa can be many times that."}, "notes": ["The remaining notes are on the crystal's structure and ground state.", "The gap in r²SCAN+rVV10 is typically 20 to 30% too narrow, by our tests."], "values": {"gap_slope_with_pressure_meV_per_GPa": -65.3, "gap_slope_with_log_volume_eV": 1.35, "least_direct_gap_slope_with_log_volume_eV": 1.29, "hydrostatic_bulk_modulus_GPa": 20.6}, "structure": {"cell": {"a": 7.022, "b": 11.386, "c": 11.812, "alpha": 71.78, "beta": 87.56, "gamma": 83.17}, "sites": [["Rb", "2i", 0.1748, 0.0967, 0.2535], ["Rb", "2i", 0.2357, 0.6284, 0.7212], ["Rb", "2i", 0.2516, 0.651, 0.3473], ["Rb", "2i", 0.2515, 0.1559, 0.8563], ["Li", "2i", 0.2784, 0.4779, 0.0702], ["Li", "2i", 0.3285, 0.9896, 0.5863], ["Nb", "2i", 0.2761, 0.2745, 0.4864], ["Nb", "2i", 0.2856, 0.7702, 0.9871], ["S", "2i", 0.0308, 0.6628, 0.992], ["S", "2i", 0.0453, 0.1438, 0.5354], ["S", "2i", 0.2313, 0.8984, 0.1008], ["S", "2i", 0.2471, 0.4045, 0.5986], ["S", "2i", 0.2592, 0.379, 0.288], ["S", "2i", 0.3402, 0.8828, 0.7948], ["S", "2i", 0.4409, 0.8527, 0.4672], ["S", "2i", 0.4644, 0.3765, 0.9335]], "relaxed_in": "r²SCAN+rVV10", "starting_structure": "a measured one from the Crystallography Open Database"}, "ground_state": {"method": "r²SCAN+rVV10", "program": "dft", "energy_above_hull_meV_per_atom": 0, "band_gap_eV": 2.63, "magnetic_order": "none"}, "notes_on_the_results": {"notes": ["With 2% less and more volume (steps of 0.02 in ln V), and the shape and atoms relaxed, the pressure changes by +0.44 and −0.39 GPa, which is a bulk modulus of 20.6 GPa. Each 1% of volume changes a by 0.43%, b by 0.26% and c by 0.36%, and the angles too.", "The r²SCAN+rVV10 gap changes by −28 meV when squeezed and by +26 meV when stretched, so dE/d ln V is 1.35 eV and dE/dP is −65.3 meV per GPa.", "The least direct gap changes by −26 meV when squeezed and by +25 meV when stretched, so its dE/d ln V is 1.29 eV and its dE/dP is −62.6 meV per GPa."]}, "run_times": {"this_property": ["r²SCAN+rVV10 relaxation in a fixed cell, 11 runs (32 atoms, 54 k-points): from 29 s (1 step) to 2.0 min (5 steps) on 16 vCPUs, summing to 11 min.", "r²SCAN+rVV10 single point with band energies, 3 runs (32 atoms, 12 k-points): from 16 s to 28 s (both of those: bands at 28 k-points) on 16 vCPUs, summing to 65 s.", "Together these used 3.3 vCPU-hours."]}}